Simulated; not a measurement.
{"formula": "ZnPdF6", "space_group": "R-3", "property": "point defect", "of": {"defect": "Zn on Pd's site"}, "method": {"name": "r²SCAN supercell at one k-point, searched from several starting structures in PBEsol, corrected for its size, and set against HSE06's band edges", "program": "VASP 6.6.1, with our DFT code for the band edges and the permittivity, and pydefect 0.10.1 for the correction"}, "notes": ["Charges from 0 to −2 were calculated, in a supercell of 64 atoms whose images lie 9.9 Å apart. There, at one mean-value k-point, away from Γ, VASP relaxed nine defect structures with PBEsol, and then, with r²SCAN, the best at each charge that the defect held. A relaxation stops, often at its first step in the second functional, once it is predicted to gain under 4 meV more in the first or 8 meV in the second, and that gain is counted. One that runs out of steps may have up to 50 meV left. The size correction (after Kumagai and Oba) uses a static permittivity of 6.0 to 7.0 by axis.", "Each charge's spin was chosen at a k-point that splits degenerate levels, and in PBEsol unless another came close there, so a higher one may be the true one. Only the nearest neighbours are listed, so longer bonds may be left out.", "The remaining notes are on the crystal's structure and ground state.", "In our tests on compounds of Rh, Ir, Pd, Pt or Au with oxygen or a halogen, the gap in r²SCAN was typically 30 to 50% narrower than HSE06's, which may itself be too wide."], "caution": "Some of these results are doubtful; see the notes after them.", "structure": {"cell": {"a": 4.954, "c": 13.646}, "sites": [["Zn", "3a", 0, 0, 0], ["Pd", "3b", 0, 0, 0.5], ["F", "18f", 0.0102, 0.3594, 0.2485]], "relaxed_in": "r²SCAN", "starting_structure": "a measured one from the Crystallography Open Database"}, "values": {"stable_charges": null, "transition_levels": null, "formation_energy_with_fermi_level_at_valence_band_top_eV": null, "formation_energy_with_fermi_level_in_mid_gap_eV": null}, "ground_state": {"method": "r²SCAN", "program": "our DFT code", "energy_above_hull_meV_per_atom": 0, "magnetic_order": "none"}, "notes_on_the_results": {"notes": ["The band edges are HSE06's, by our DFT code, 3.9 eV apart. Aligned by the mean electrostatic potential, HSE06's valence-band top lies 1.31 eV below r²SCAN's, and its conduction-band bottom 0.46 eV above r²SCAN's, whose gap is 2.09 eV with the supercell's settings. Unless it is said below, a deep level stays put while those edges move, so its depth changes by that edge's shift.", "The defect's levels aren't settled, since at a charge of 0 a run didn't finish or didn't settle.", "The study goes on without counting those runs of the defect, so none of the numbers below is settled. As the Fermi level rises through the gap, the defect's charge goes from 0 to −1, then −2. (0/−1) lies 1.86 eV above the valence-band top and 2.01 eV below the conduction-band bottom. (−1/−2) lies 2.94 eV above the valence-band top and 0.92 eV below the conduction-band bottom.", "At a charge of −2, it has 6 F at 2.01 Å, where Pd had 6 F at 1.92 Å. At a charge of −1, with one unpaired electron and 58% of the atoms' spin on one Zn and four F, it has 6 F at 1.96 Å, where Pd had 6 F at 1.92 Å. At a charge of 0, with two unpaired electrons and 59% of the atoms' spin on one Zn and six F, it has 6 F at 1.93 Å, where Pd had 6 F at 1.92 Å.", "Formation energy, not settled: 2.72 eV with the Fermi level in mid-gap (2.79 eV at the valence-band top and −0.14 eV at the conduction-band bottom), under the conditions of growth that favour the defect most, with chemical potentials, counted from the elements at 0 K, of −5.59 eV for Zn and −3.08 eV for Pd, in equilibrium with F₂ gas at 1000 K and 1 bar and solid ZnF₂ from the Materials Project. Under the conditions that favour it least, it costs 0.84 eV more. Where the energy is below zero, the defect would form until it had moved the Fermi level.", "At a charge of 0 the defect can capture an electron from the conduction-band bottom, which frees 2.01 eV. Its luminescence isn't settled, since its levels aren't, so these numbers are only for information. The atoms then move, by 0.8 amu^½ Å in mass-weighted distance, and give 0.24 eV to phonons, so the emission peaks at 1.76 eV. Of that relaxation, 0.22 eV is the correction for the cell's size, mostly for the ions' polarisation beyond it. The motion and its forces are only those within the cell. They relax too little within the cell for the phonons' energy to be told from noise, but by a classical estimate the band is 0.26 eV wide at half its height at 300 K. As it came, that energy is 48 meV, for a Huang–Rhys factor of 5.1, which is only for information. The two states' parabolas cross 3.2 eV up, which is the classical barrier to capture without light. Any error in HSE06's gap passes into these energies.", "At a charge of 0 at least one starting structure didn't settle, or rearranged the whole cell, and is left out. No run was made at a positive charge, since the search stops where PBEsol shows no level of the defect's own for more holes, so such a state isn't ruled out."], "on_the_method": {"known_error": "This sort of defect wasn't checked systematically, but donors' levels deeper than 0.1 eV were 0.4 eV from measured ones on average, and anion vacancies' 0.6 eV; formation energies were 0.5 eV off for Schottky and Frenkel pairs, nearly all in halides, and a like calculation of neutral oxygen vacancies was 0.8 eV off."}}, "run_times": {"this_property": ["Our DFT code, r²SCAN single point (8 atoms, 100 k-points): 5 s on 4 vCPUs (AMD EPYC).", "Our DFT code, HSE06 single point with band energies (8 atoms, 100 k-points, bands at 1 k-point): 22 s on 16 vCPUs (AMD EPYC).", "Our DFT code, r²SCAN single point with band energies (8 atoms, 6×6×6 k-mesh, bands at 4 k-points): 6 s on 4 vCPUs (AMD EPYC).", "Our DFT code, r²SCAN DFPT Γ-point phonons, permittivity and Born charges with their ground state (8 atoms, 196 k-points, further k-points of its own for the field's response): 17 s on 16 vCPUs (AMD EPYC).", "pydefect, finite-size charge corrections, 17 runs: 2 to 3 s each on 4 vCPUs (AMD EPYC), summing to 42 s.", "Its runs, timed or not, include those on the perfect crystal, and any on an element, but not those behind its hull of competing phases."]}}